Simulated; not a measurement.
{"formula": "LaAu3Sn2", "space_group": "Immm", "property": "plasma frequency and Fermi velocity", "method": {"name": "r²SCAN", "program": "The DFT code and BoltzTraP2 26.3.1", "known_error": "In our tests on 28 metals, its plasma frequencies missed the measured ones by 13% in the median and were mostly too high, most of all in the magnets Fe and FeSn, at 1.7 and 2.6 times the measured."}, "notes": ["BoltzTraP2 interpolated the bands from 2189 irreducible k-points. The sums over the Fermi surface are at 300 K, without spin–orbit coupling. The plasma frequency is Drude's, unscreened. All electrons are taken to have one mean free path λ, which isn't calculated. Correlations that make electrons heavier are left out."], "values": {"plasma_frequency_eV": 3.57, "rms_fermi_velocity_1e5_m_per_s": 5.98, "resistivity_times_mean_free_path_1e-16_ohm_m2": 24.7, "lowest_plasma_frequency_eV": 2.74, "highest_plasma_frequency_eV": 4.48, "resistivity_times_mean_free_path_along_best_axis_1e-16_ohm_m2": 16.0, "resistivity_times_mean_free_path_along_worst_axis_1e-16_ohm_m2": 40.5}, "structure": {"cell": {"a": 4.848, "b": 7.784, "c": 14.956}, "sites": [["La", "4i", 0, 0, 0.1393], ["Au", "4g", 0, 0.3256, 0], ["Au", "8l", 0, 0.2278, 0.3137], ["Sn", "4h", 0, 0.3134, 0.5], ["Sn", "4j", 0.5, 0, 0.3245]], "relaxed_in": "r²SCAN", "starting_structure": "a calculated one from the Alexandria database"}, "ground_state": {"method": "r²SCAN", "program": "dft", "energy_above_hull_meV_per_atom": 39, "magnetic_order": "none"}, "notes_on_the_results": {"notes": ["The plasma frequency is 4.48 eV along a, 3.26 along b and 2.74 along c, with a root mean square of 3.57. On their own k-mesh, these sums have 0.32 states per eV and atom at the Fermi level.", "The resistivity times λ is 16.0 × 10⁻¹⁶ Ω m² along a, 29.0 along b and 40.5 along c, with a harmonic mean of 24.7."]}, "run_times": {"this_property": ["r²SCAN single point with band energies, 11 runs (12 atoms, 160 k-points): from 13 s (bands at 51 k-points) to 53 s (bands at 903 k-points) on 16 vCPUs (AMD EPYC), summing to 6.7 min.", "BoltzTraP2, band interpolation and Boltzmann transport, 5 runs (12 atoms, 6 bands): from 3 s (51 irreducible k-points) to 29 s (2,189 irreducible k-points) on 4 vCPUs (AMD EPYC), summing to 48 s.", "Together these used 1.8 vCPU-hours."]}}